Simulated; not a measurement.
{"formula": "Rh2ZrTe3", "space_group": "P2_1/m", "property": "band gap", "method": {"name": "HSE06, without phonons or spin–orbit coupling", "program": "dft", "known_error": "In our tests HSE06 closed several narrow gaps, of up to 0.3 eV, and an optical one of 0.75 eV. A zero can also be false where the real crystal has a lower symmetry."}, "notes": ["The calculation keeps the crystal's symmetry, so it could miss a gap that needs orbitals or charges to order, or atoms to pair."], "values": {"band_gap_eV": 0.0, "band_gap_with_spin_orbit_eV": null}, "structure": {"cell": {"a": 7.272, "b": 4.061, "c": 10.214, "beta": 101.33}, "sites": [["Rh", "2e", 0.0481, 0.25, 0.4248], ["Rh", "2e", 0.5756, 0.25, 0.0903], ["Zr", "2e", 0.2086, 0.25, 0.6992], ["Te", "2e", 0.5983, 0.25, 0.8354], ["Te", "2e", 0.7239, 0.25, 0.5183], ["Te", "2e", 0.9491, 0.25, 0.156]], "relaxed_in": "r²SCAN+rVV10", "starting_structure": "a calculated one from the Alexandria database"}, "ground_state": {"method": "r²SCAN+rVV10", "program": "dft", "energy_above_hull_meV_per_atom": 115, "band_gap_eV": 0.0, "band_gap_with_spin_orbit_eV": 0.0, "magnetic_order": "none"}, "notes_on_the_results": {"notes": ["HSE06 with spin–orbit coupling wasn't run, since so plain a metal would have no gap with it either."]}, "run_times": {"this_property": ["HSE06 single point with band energies (12 atoms, 70 k-points, bands at 13 k-points): 93 s on 16 vCPUs (Intel Xeon).", "HSE06 single point (12 atoms, 70 k-points): 62 s on 16 vCPUs (Intel Xeon).", "Together these used 41 vCPU-minutes."]}}